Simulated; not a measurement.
{"formula": "Tl2Cu(SeO4)2·6H2O", "space_group": "P2_1/c", "property": "magnetic ground state among collinear orders", "method": {"name": "r²SCAN+U (U = 3 eV on Cu)", "program": "dft", "known_error": "It can choose the wrong order, or give one to a crystal that really has none, and on three antiferromagnets of divalent Cu in our tests, r²SCAN with a U made the strongest coupling 1.3 to 1.9 times the measured one. Its competing phases and elements may have used any of our builds. Put on one zero, their energies agreed within 0.13 meV per atom in nine of ten, but about one magnetic run in fifty ended in another state."}, "notes": ["The moments are spins alone, and a site's is that within a sphere whose radius is about 0.4 of its atom's shortest bond.", "The values with spin–orbit coupling rest on a further run, with no atom moved and the spins started along c. All the others leave it out.", "This is the lowest state found from seven collinear starts.", "In our tests on ten oxides and oxychlorides of divalent Cu, the gap in r²SCAN with a U missed measured ones by 0.4 eV on average, and was from 1.0 too narrow to 0.4 too wide.", "Where Cu is beyond divalent, the gap and the moments can be false: r²SCAN with a U gave both to LaCuO₃, whose films are paramagnetic metals (Wang et al., arXiv:2504.07369, 2025)."], "caution": "Some of these results are doubtful; see the notes after them.", "structure": {"cell": {"a": 6.305, "b": 12.478, "c": 9.34, "beta": 104.55}, "sites": [["Tl", "4e", 0.3459, 0.1509, 0.6286], ["Cu", "2a", 0, 0, 0], ["H", "4e", 0.0098, 0.1899, 0.8362], ["H", "4e", 0.0708, 0.6005, 0.7821], ["H", "4e", 0.0891, 0.1216, 0.2329], ["H", "4e", 0.3141, 0.6362, 0.5324], ["H", "4e", 0.3112, 0.0865, 0.1944], ["H", "4e", 0.3255, 0.5557, 0.404], ["Se", "4e", 0.2713, 0.6363, 0.1044], ["O", "4e", 0.0307, 0.6714, 0.1304], ["O", "4e", 0.0376, 0.1158, 0.8113], ["O", "4e", 0.1579, 0.1077, 0.1512], ["O", "4e", 0.2415, 0.5656, 0.9524], ["O", "4e", 0.2838, 0.5614, 0.4988], ["O", "4e", 0.4058, 0.5612, 0.2443], ["O", "4e", 0.4186, 0.7445, 0.0972]], "relaxed_in": "r²SCAN+U (U = 3 eV on Cu)", "starting_structure": "a calculated one from the Materials Project"}, "values": {"magnetic_order": "ferromagnetic", "kind_of_order_is_decided_in_this_method": false, "net_moment_μB_per_formula_unit": 1.0, "magnetisation_T": 0.033, "site_moments_μB": {"Cu": 0.78}, "with_spin_orbit": {"sizes_of_spin_moments_μB": {"Cu": 0.78}, "net_spin_moment_μB_per_formula_unit": 1.0}, "without_it_on_the_same_k_points": {"sizes_of_spin_moments_μB": {"Cu": 0.78}, "net_spin_moment_μB_per_formula_unit": 1.0}}, "ground_state": {"method": "r²SCAN+U", "program": "dft", "energy_above_hull_meV_per_atom": 0}, "notes_on_the_results": {"notes": ["The lowest orders that were compared lie within 1 meV per magnetic atom of each other, so in this method the crystal would order only below about 10 K, if at all, unless other pairs of spins couple more strongly.", "The magnetic order is undecided, since the lowest states are too close to rank with confidence. One of them has opposed spins and no net moment, and the values are for another.", "The electrons with a U may settle in several states, and this is the lowest that a search found in this cell."]}}